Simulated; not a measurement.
{"formula": "Mg3In3Sn2", "space_group": "Pmmm", "property": "optical response and colour of a metal", "method": {"name": "r²SCAN", "program": "dft", "known_error": "In our tests on 21 metals, its reflectance near 633 nm missed the measured one by 4 percentage points in the median, but by 19 to 28 in copper, TiN and AuAl₂, and in an earlier test by 38 in VN."}, "notes": ["The spectrum is that of independent particles, without local fields or spin–orbit coupling. The free electrons' damping isn't calculated, but taken as 0.1 eV. The transitions between bands are smeared by 0.1 eV, and their lifetimes, which would smooth peaks and dips, are left out.", "A reflectance is a flat surface's at normal incidence, and the colour is that of its mirror reflection in daylight. They and ε are means over polarisations. The film is free-standing and has that mean ε, and the sunlight is AM1.5G. The sphere is far smaller than the wavelength, and a value for a range is a mean over photon energy.", "The lowest plasmon is taken as the first energy at which ε₁ rises through zero with an ε₂ under 2, or under 5 if that zero is sharp. The strongest peak of energy loss can lie far higher. Over 8 eV ε₁ often grazes zero, so the plasmon can be many eV wide, and another zero could have counted. Its energy hasn't been tested against measurement.", "The remaining notes are on the crystal's structure and ground state.", "r²SCAN puts grey tin, the reference for Sn, about 0.1 eV per atom too far below white tin, the metal (against the real difference in Mehl et al., arXiv:2010.07168). So a metal's formation energy can be about 0.1 eV too high for each Sn atom, as our fit to measured intermetallics also finds, with a wide scatter. That changes its energy above the hull only where elemental Sn is a competing phase."], "values": {"unscreened_plasma_energy_of_free_electrons_eV": 7.94, "least_unscreened_plasma_energy_over_polarisations_eV": 7.03, "polarisation_of_plasmon_and_onset": "along a", "lowest_plasmon_eV": 12.03, "interband_onset_eV": null, "reflectance_percent": {"450 nm": 82, "550 nm": 85, "633 nm": 84, "650 nm": 84}, "permittivity_at_633_nm": {"ε1": -32, "ε2": 23}, "interband_ε2": {"0.5 eV": 112, "0.75 eV": 77, "1 eV": 64, "1.25 eV": 40, "1.5 eV": 42, "2 eV": 22, "3 eV": 8.7, "5 eV": 1.4}, "plasmonic_quality_−ε1/ε2_at_633_nm": 1.4, "colour_CIELAB": {"L*": 94, "a*": -1, "b*": 2, "C*": 2}, "sunlight_absorbed_by_an_opaque_piece_percent": 15, "daylight_through_a_10_nm_film_percent": 14, "width_of_hyperbolic_range_eV": 0.0, "absorption_of_a_small_sphere_in_water_um2_per_um3": {"400 to 700 nm": 6.0, "700 to 1350 nm": 1.6}, "mean_interband_ε2_from_800_to_2500_nm": 62}, "structure": {"cell": {"a": 4.632, "b": 4.639, "c": 8.921}, "sites": [["Mg", "1a", 0, 0, 0], ["Mg", "1c", 0, 0, 0.5], ["Mg", "1f", 0.5, 0.5, 0], ["In", "1h", 0.5, 0.5, 0.5], ["In", "2r", 0, 0.5, 0.2413], ["Sn", "2s", 0.5, 0, 0.2389]], "relaxed_in": "r²SCAN", "starting_structure": "a calculated one from the Alexandria database"}, "ground_state": {"method": "r²SCAN", "program": "dft", "energy_above_hull_meV_per_atom": 83, "magnetic_order": "none"}, "notes_on_the_results": {"notes": ["The free electrons' plasma energy is 7.94 eV (8.4 along a, 8.4 along b and 7.0 along c). The plasmon is given for light polarised along a, where the crystal conducts best. With the transitions between bands, the lowest plasmon lies at 12.03 eV, where that polarisation's ε₁ rises through zero and ε₂, with the free electrons' part, is 0.09.", "For light polarised along a, the ε₂ of the transitions between bands is already over 1 at 0.3 eV, the lowest energy that is looked at, so no onset is given. A clear window, in which it stays under 1 just above the plasmon, is looked for only where the plasmon lies under 5 eV.", "At 633 nm, by axis, ε is −38 + 17i along a, −38 + 16i along b and −22 + 36i along c. Depending on the polarisation, it reflects 88% along a, 89% along b and 74% along c, a contrast of 15 points.", "The absorption of a small sphere of it in water has no strong, clear peak between 0.5 and 5 eV, but rises to 79 μm² per μm³ by 5 eV. The sphere's plasmon needs ε₁ near −3.5 and a small ε₂."]}, "run_times": {"this_property": ["r²SCAN single point with independent-particle optics (8 atoms, 294 k-points, 147-point k-mesh for the optics, 105 bands, k·p interpolation between the k-points): 84 s on 4 vCPUs (Intel Xeon)."]}}